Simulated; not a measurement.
{"formula": "MgSiAsP", "space_group": "I2_12_12_1", "property": "point defect", "of": {"defect": "P on As's site"}, "method": {"name": "HSE06 supercell at one k-point, with the atoms held where r²SCAN left them after a search in PBEsol, and corrected for its size", "program": "VASP 6.6.1, with our DFT code for the band gap and the permittivities, and pydefect 0.10.1 for the correction"}, "notes": ["Charges from +2 to −2 were calculated, in a supercell of 48 atoms whose images lie 10.6 Å apart. There, at one mean-value k-point, away from Γ, VASP relaxed 16 defect structures with PBEsol, and then, with r²SCAN, the best at each charge that the defect held. A relaxation stops, often at its first step in the second functional, once it is predicted to gain under 4 meV more in the first or 8 meV in the second, and that gain is counted. One that runs out of steps may have up to 50 meV left. The size correction (after Kumagai and Oba) uses a static permittivity of 10.3 to 10.7 by axis.", "VASP then ran HSE06 on one of the defect's structures and on the perfect cell, with the atoms held. Those are the states that were stable in r²SCAN or might become so, and the hybrid hasn't tested any other charge. The valence-band top is the perfect cell's highest level, moved by r²SCAN's step from its k-point to the true top, and the gap of 1.9 eV is HSE06's by our DFT code.", "An electron that might trap itself beside it wasn't sought. Only the nearest neighbours are listed, so longer bonds may be left out.", "The remaining notes are on the crystal's structure and ground state.", "The gap in r²SCAN is typically 20 to 30% too narrow, by our tests."], "values": {"host_band_gap_eV": 1.89, "stable_charges": [0], "transition_levels": []}, "structure": {"cell": {"a": 5.78, "b": 5.853, "c": 10.44}, "sites": [["Mg", "4c", 0, 0.25, 0.1172], ["Si", "4c", 0, 0.25, 0.621], ["As", "4a", 0.2838, 0, 0.25], ["P", "4b", 0.25, 0.5452, 0]], "relaxed_in": "r²SCAN", "starting_structure": "a calculated one, made by putting other elements into a structure from the Materials Project or the Crystallography Open Database and relaxing it with the learned potential PET-OMat"}, "ground_state": {"method": "r²SCAN", "program": "our DFT code", "energy_above_hull_meV_per_atom": 5, "magnetic_order": "none"}, "notes_on_the_results": {"notes": ["The defect is neutral at every Fermi level, with no level found in the gap. No positive state was found to be stable in the gap. No negative state was found to be stable in the gap.", "Counting from the valence-band top, the study from r²SCAN's energies, in the same gap, has no level in the gap.", "At a charge of 0, it has 2 Si at 2.26 Å and 2 Mg at 2.55 Å, where As had 2 Si at 2.35 Å and 2 Mg at 2.60 Å."], "on_the_method": {"known_error": "This sort of defect wasn't checked systematically, but donors' levels deeper than 0.1 eV were 0.3 eV from measured ones on average, and anion vacancies' 0.5 eV."}}, "run_times": {"this_property": ["Our DFT code, r²SCAN single point (8 atoms, 72 k-points): 10 s on 4 vCPUs (AMD EPYC).", "Our DFT code, HSE06 single point with band energies (8 atoms, 4×4×4 k-mesh, bands at 3 k-points): 42 s on 16 vCPUs (AMD EPYC).", "Our DFT code, r²SCAN single point with band energies (8 atoms, 5×5×5 k-mesh, bands at 4 k-points): 11 s on 4 vCPUs (AMD EPYC).", "Our DFT code, r²SCAN DFPT Γ-point phonons, permittivity and Born charges with their ground state (8 atoms, 96 k-points, further k-points of its own for the field's response): 31 s on 16 vCPUs (AMD EPYC).", "pydefect, finite-size charge corrections, 14 runs: 2 to 3 s each on 4 vCPUs, summing to 32 s.", "Its runs, timed or not, include those on the perfect crystal, and the semilocal search for the defect's structures."]}}